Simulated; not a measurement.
{"material": "amorphous La₃₈Hf₂₆Si₁₉Al₁₇ oxide", "family": "amorphous high-κ oxides", "design": {"base": "La", "second": "Al", "second_percent": 17, "third": "Si", "third_percent": 19, "fourth": "Hf", "fourth_percent": 26, "nitrogen": 0}, "nominal_atomic_percent": {"Al": 6.24, "Hf": 9.54, "La": 13.94, "O": 63.3, "Si": 6.97}, "method": "The learned potential PET-MAD-S 1.6 cooled 6 melts of about 100 atoms (starting temperature 4200 to 4500 K) at 92 to 99 K/ps, with its pressure corrected to DFT's, to 45% of their starting temperature, and then to 300 K in a few ps. r²SCAN+rVV10 then relaxed each glass's atoms and volume at 0 K. Springs kept the hot anions from pairing. So fast a quench leaves more disorder than a real glass has, and the composition may really crystallise or unmix. VASP then calculated the cells in r²SCAN+rVV10 at one k-point, without spin. A cell counts as relaxed if no force is over 0.15 eV/Å. A learned potential proposes how the ions follow a strain or a field, and directions in which it slides are pinned. That can leave one cell's modulus a fifth too high. The moduli are Voigt's averages, an upper bound. Neighbours are counted within 1.32 times the cation's usual distance to its three nearest anions, and their means are over the cations. The mean bond length averages each kind of bond's median. The formation energy is from the elements' crystals and molecules, whose runs had their own cutoff and k-meshes, with no correction. The electrons' responses are plain r²SCAN's. The spectrum is of independent electrons on a finer mesh, with the empty bands raised by HSE06's shift. Tauc's line is fitted where α is 30,000 to 200,000 per cm, and no gap is given where it ends well below the cells' lowest transitions. The index is at 633 nm, from ε∞ in a finite field, with that spectrum's dispersion.", "check_against_measurements": {"summary": "Against measurements on dense films and bulk glasses of oxides and oxynitrides, this method's mean error, and its root-mean-square error in a change, were: density 1% low and 5% (45 cases); Young's modulus 18% low and 21% (29 cases); index 1% high and 3% (34 cases); dielectric constant κ 3% low and 37% (76 cases); Tauc gap 13% low and 23% (31 cases, and 1 with no value). Over amorphous materials of all sorts, they were 1% high and 2% for 50 bond lengths, and 1% high and 13% for 53 coordination numbers. No formation energy or thermal conductivity was compared.", "properties": {"density": {"bar": "met", "least_change_taken_as_resolved": "12%"}, "Young's modulus": {"bar": "missed, with an error in a change of 21% (23% among films), against a bar of 11% and 64% for predicting no change", "least_change_taken_as_resolved": "26%"}, "refractive index": {"bar": "missed, with an error in a change of 4.1% among films, against a bar of 3.5% and 19% for predicting no change", "least_change_taken_as_resolved": "7%"}, "dielectric constant κ": {"bar": "missed, with an error in a change of 37% (45% among films), against a bar of 15% and 90% for predicting no change", "least_change_taken_as_resolved": "57%"}, "Tauc gap": {"bar": "missed, with an error in a change of 23%, against a bar of 9% and 39% for predicting no change", "least_change_taken_as_resolved": "26%"}, "mean bond length": {"bar": "missed, with an error in a change of 2.7% among films, against a bar of 2% and 22% for predicting no change", "least_change_taken_as_resolved": "4%"}, "mean coordination number": {"bar": "missed, with an error in a change of 13% (15% among films), against a bar of 10% and 69% for predicting no change", "least_change_taken_as_resolved": "17%"}}}, "density_g_per_cm3": {"mean": 5.963, "standard_error": 0.037, "cells": 6}, "youngs_modulus_gpa": {"mean": 95.01, "standard_error": 3.861, "cells": 6}, "refractive_index": {"mean": 1.901, "standard_error": 0.005, "cells": 4}, "static_dielectric_constant": {"mean": 15.543, "standard_error": 0.406, "cells": 4}, "tauc_gap_ev": {"mean": 5.813, "standard_error": 0.045, "cells": 4}, "mean_coordination": {"mean": 5.753, "standard_error": 0.024, "cells": 6}, "mean_bond_length_angstrom": {"mean": 2.18, "standard_error": 0.005, "cells": 6}, "formation_energy_ev_per_atom": {"mean": -3.549, "standard_error": 0.006, "cells": 6}, "reuss_lower_bound_on_youngs_modulus_gpa": 84.904, "neighbours": {"Al": {"O": {"number": 4.297, "median_distance_angstrom": 1.771}}, "Hf": {"O": {"number": 6.035, "median_distance_angstrom": 2.082}}, "La": {"O": {"number": 7.096, "median_distance_angstrom": 2.504}}, "O": {"Al": {"number": 0.421, "median_distance_angstrom": 1.771}, "Hf": {"number": 0.91, "median_distance_angstrom": 2.082}, "La": {"number": 1.558, "median_distance_angstrom": 2.504}, "Si": {"number": 0.444, "median_distance_angstrom": 1.63}}, "Si": {"O": {"number": 4.0, "median_distance_angstrom": 1.63}}}, "spectrum": {"note": "Near and below the gap it includes the defect states that so fast a quench leaves.", "photon_energy_ev": [4.8, 5.3, 5.8, 6.3, 6.8, 7.3, 7.8, 8.3, 8.8], "epsilon_2": [0.0, 0.0, 0.022, 0.296, 1.05, 2.282, 3.029, 3.466, 3.856]}, "notes_on_the_results": {"remarks": ["HSE06's highest filled and lowest empty levels at Γ, which may be a defect's, lie 5.49, 5.30, 5.40, 5.57 eV apart in the cells. It puts the six levels on each side of the gap 1.26 eV further apart, on average, than r²SCAN does.", "Tauc's line is fitted to the cells' mean r²SCAN spectrum of independent electrons, raised by that much, where α is 30,000 to 200,000 cm⁻¹. α first reaches 10,000 cm⁻¹ at 6.00 eV and 100,000 cm⁻¹ at 6.65 eV.", "The cells' own indices are 1.908, 1.885, 1.905, 1.904, and those cells' mean density is 5.952 g/cm³."]}, "run_times": ["melt and quench on the learned potential PET-MAD-S 1.6 (with VASP's single points, to correct its pressure), 6 runs (98 to 101 atoms): 4,040 to 12,824 s each on 4 vCPUs (AMD EPYC, Intel Xeon).", "r²SCAN+rVV10 relaxation in VASP, 6 runs (98 to 101 atoms): 375 to 1,686 s each on 16 vCPUs (AMD EPYC, Intel Xeon).", "r²SCAN response to a field in VASP, 4 runs (98 to 101 atoms): 1,722 to 3,890 s each on 16 vCPUs (AMD EPYC).", "r²SCAN+rVV10 force constants in VASP, 4 runs (98 to 101 atoms): 681 to 1,300 s each on 16 vCPUs (AMD EPYC, Intel Xeon).", "r²SCAN+rVV10 elastic constants in VASP, 6 runs (98 to 101 atoms): 1,570 to 2,872 s each on 16 vCPUs (AMD EPYC).", "HSE06 levels in VASP, 4 runs (98 to 101 atoms): 264 to 467 s each on 16 vCPUs (AMD EPYC, Intel Xeon).", "r²SCAN optical spectrum in VASP, 4 runs (98 to 101 atoms): 876 to 1,402 s each on 16 vCPUs (AMD EPYC, Intel Xeon)."]}